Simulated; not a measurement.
{"formula": "NpGe3", "space_group": "Pm-3m", "property": "Raman spectrum", "method": {"name": "harmonic modes at Γ, from force constants by displacements in r²SCAN", "program": "The DFT code, with our own scripts for the modes and their symmetries", "known_error": "In our tests on 8 metals, half of 23 measured Raman lines were met within 2.1%, but three were 13 to 15% off."}, "notes": ["The magnetic order has less symmetry than the atoms, and the modes are averaged over its domains, so any splitting that it causes is left out.", "Scattering by magnons is left out.", "The k-points can move a metal's low modes far: in our tests a denser mesh raised one by half in one metal, and made a large imaginary one real in another.", "The vibrations are calculated without spin–orbit coupling, which can shift them with such heavy atoms.", "We haven't tested the vibrations of any compound of Np, Pu, Am or Cm against measurement.", "The remaining notes are on the crystal's structure and ground state.", "A partly filled 5f shell has several states in r²SCAN, and a calculation can end in one that is up to 0.1 eV per atom above the lowest, with another gap and another ranking of the magnetic orders. In our tests, r²SCAN's volumes for metals with moments on uranium, plutonium or americium ran from 6% too small to 15% too large.", "The ground state's moments on neptunium are the spins alone, without the orbital moments that spin–orbit coupling brings. The real moments on neptunium, and their order, may be quite different, and in many such metals they vanish.", "DFT can miss strong correlation in the 5f bands of neptunium, so the real states at the Fermi level may be quite different.", "r²SCAN can give a metal moments that are too large, or that the real one lacks, and can choose the wrong order."], "caution": "Some of these results are doubtful; see the notes after them.", "values": {"lines_allowed_by_symmetry": 0, "strongest_line_cm-1": null, "strongest_line_percent_of_area": null, "strongest_line_efficiency_1e-9_per_cm_per_sr": 0, "total_efficiency_1e-9_per_cm_per_sr": 0, "lines": [], "optical_modes_by_where_symmetry_allows_them": {"infrared": "2T1u", "neither Raman nor infrared": "T2u"}}, "structure": {"cell": {"a": 4.253}, "sites": [["Np", "1a", 0, 0, 0], ["Ge", "3c", 0, 0.5, 0.5]], "relaxed_in": "r²SCAN", "starting_structure": "a calculated one from the Materials Project"}, "ground_state": {"method": "r²SCAN", "program": "dft", "energy_above_hull_meV_per_atom": 42, "magnetic_order": "antiferromagnetic"}, "notes_on_the_results": {"notes": ["There is no first-order Raman line. Weaker scattering by pairs of phonons isn't calculated.", "Its harmonic spectrum, by frozen waves, isn't settled, since shifts of the atoms by about 0.003 Å changed the energy or the moments by more than harmonic forces allow. So its stability isn't known, and the same may have spoilt the numbers here.", "The remaining notes are on the crystal's structure and ground state.", "In its magnetic order, a distortion strains the crystal by up to 1.3%, which is averaged out in the structure that is given."]}, "run_times": {"this_property": ["r²SCAN finite-difference Γ-point phonons with their ground state (8 atoms, 576 k-points, spin-polarised): 8.0 min on 16 vCPUs (Intel Xeon)."]}}